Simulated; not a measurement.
{"formula": "Ca3Y4S8", "space_group": "C2/m", "property": "Bader charges", "method": {"name": "r²SCAN, with Bader's analysis of the density", "program": "our DFT code", "known_error": "In our tests on over 100 crystals, our DFT code's and VASP's mean charges of an element differed by 0.01 e in the median, and by about 0.3 e at most, in perchlorates, where our DFT code's match a calculation with all the electrons."}, "notes": ["Sites are numbered by element in the order of the structure's list, and are given only where an element's atoms differ by 0.05 e or more.", "A Bader charge is not an oxidation state: in a salt it's usually smaller, and in an alloy it also counts how the atoms share the space.", "Our own script averages the atoms' charges, and gives any maximum of the density on a bond between two like atoms of a non-metal or metalloid to those atoms.", "Electrons between the atoms, as in an electride, count as an atom's unless the density has a maximum there."], "values": {"mean_charges_e": {"Ca": 1.47, "Y": 1.91, "S": -1.51}, "charges_of_unlike_sites_e": {"Y1": 1.92, "Y2": 1.94, "Y3": 1.89, "S1": -1.58, "S2": -1.48, "S3": -1.5, "S4": -1.46}, "mean_basin_volumes_Å3": {"Ca": 13.0, "Y": 15.0, "S": 31.1}}, "structure": {"cell": {"a": 11.141, "b": 11.172, "c": 7.875, "beta": 134.67}, "sites": [["Ca", "2a", 0, 0, 0], ["Ca", "4e", 0.25, 0.25, 0], ["Y", "2b", 0, 0.5, 0], ["Y", "2d", 0, 0.5, 0.5], ["Y", "4f", 0.25, 0.25, 0.5], ["S", "4g", 0, 0.2517, 0], ["S", "4h", 0, 0.2542, 0.5], ["S", "4i", 0.2548, 0, 0.5046], ["S", "4i", 0.2606, 0, 0.0136]], "relaxed_in": "r²SCAN", "starting_structure": "a calculated one from the Alexandria database"}, "ground_state": {"method": "r²SCAN", "program": "our DFT code", "energy_above_hull_meV_per_atom": 21, "magnetic_order": "none"}, "run_times": {"this_property": ["Our DFT code, r²SCAN single point with Bader charges (15 atoms, 300 k-points): 19 s on 16 vCPUs (AMD EPYC)."]}}